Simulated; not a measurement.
{"formula": "PtS2", "space_group": "P-3m1", "property": "self-trapping of a carrier as a small polaron", "of": {"carrier": "hole"}, "method": {"name": "r²SCAN+rVV10 supercell at one k-point, searched from several distortions in PBEsol, with the carrier's self-interaction avoided by taking its energy from an orbital of the distorted, neutral cell and its forces from a run with a twentieth of it", "program": "VASP 6.6.1, with our DFT code for the permittivities", "known_error": "In 34 cases in oxides and halides, of which only three were free holes, it agreed with measurement on whether a carrier traps itself."}, "notes": ["A starting distortion around a single atom was calculated for S and Pt.", "The values leave out spin–orbit coupling."], "caution": "The crystal's structure or ground state is in some doubt; see the notes after the results.", "structure": {"cell": {"a": 3.552, "c": 5.128}, "sites": [["Pt", "1a", 0, 0, 0], ["S", "2d", "1/3", "2/3", 0.2391]], "relaxed_in": "r²SCAN+rVV10", "starting_structure": "a calculated one from the Open Quantum Materials Database"}, "values": {"trapping_energy_eV": 0.0}, "ground_state": {"method": "r²SCAN+rVV10", "program": "our DFT code", "energy_above_hull_meV_per_atom": 0, "magnetic_order": "none"}, "notes_on_the_results": {"notes": ["The supercell has 54 atoms, and its images lie 10.7 Å apart. In that cell, at one mean-value k-point, away from Γ, VASP relaxed four starting distortions with PBEsol, in which none bound the hole, and then the likeliest of them with r²SCAN+rVV10. In r²SCAN+rVV10, at that k-point, the undistorted cell's highest filled orbital is 87% on S and 13% on Pt, counting only what lies within spheres about the atoms.", "No self-trapped hole was found. From the likeliest starting structure it spread too far to count as localised in both functionals, even when the forces that it exerts on the atoms were artificially increased. So the trapping energy is given as 0. A large polaron, wider than the cell, isn't ruled out.", "The remaining notes are on the crystal's structure and ground state.", "The crystal's relaxation began in space group C2/m with 3 atoms in the primitive cell, and ended within 0.03 Å of the higher symmetry of space group P-3m1.", "At its size, the gap in r²SCAN+rVV10 is typically 20 to 40% too narrow, by our tests, and can be under half the real one."]}, "run_times": {"this_property": ["Our DFT code, r²SCAN single point, 2 runs (3 atoms): 4 s (240 k-points) and 8 s (864 k-points) on 4 vCPUs.", "Our DFT code, r²SCAN single point with band energies, 3 runs (3 atoms, 450 k-points): from 4 s (bands at 47 k-points) to 7 s (bands at 232 k-points) on 4 vCPUs, summing to 15 s.", "Our DFT code, r²SCAN DFPT Γ-point phonons, permittivity and Born charges with their ground state (3 atoms, 450 k-points, 1,323-point k-mesh for the density and further k-points of its own for the field's response): 48 s on 4 vCPUs (Intel Xeon)."]}}